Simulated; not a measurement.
{"formula": "Ag9GaSe6", "space_group": "P2_13", "property": "Bader charges", "method": {"name": "r²SCAN, with Bader's analysis of the density", "program": "our DFT code", "known_error": "In our tests on over 100 crystals, our DFT code's and VASP's mean charges of an element differed by 0.01 e in the median, and by about 0.3 e at most, in perchlorates, where our DFT code's match a calculation with all the electrons."}, "notes": ["Sites are numbered by element in the order of the structure's list, and are given only where an element's atoms differ by 0.05 e or more.", "A Bader charge is not an oxidation state: in a salt it's usually smaller, and in an alloy it also counts how the atoms share the space.", "Our own script averages the atoms' charges, and gives any maximum of the density on a bond between two like atoms of a non-metal or metalloid to those atoms.", "The remaining notes are on the crystal's structure and ground state.", "r²SCAN puts Cu's and Ag's filled d levels too high, so such a compound's gap is typically 0.6 to 1.1 eV too narrow, and can close."], "structure": {"cell": {"a": 11.186}, "sites": [["Ag", "12b", 0.0175, 0.0224, 0.2187], ["Ag", "12b", 0.0742, 0.8833, 0.6793], ["Ag", "12b", 0.0816, 0.617, 0.7107], ["Ga", "4a", 0.7422, 0.7422, 0.7422], ["Se", "4a", 0.2243, 0.2243, 0.2243], ["Se", "4a", 0.6196, 0.6196, 0.6196], ["Se", "4a", 0.9861, 0.9861, 0.9861], ["Se", "12b", 0.115, 0.1236, 0.6501]], "relaxed_in": "r²SCAN", "starting_structure": "a measured one from the Crystallography Open Database"}, "values": {"mean_charges_e": {"Ag": 0.3, "Ga": 1.09, "Se": -0.63}, "charges_of_unlike_sites_e": {"Se1": -0.5, "Se2": -0.68, "Se3": -0.56, "Se4": -0.68}, "mean_basin_volumes_Å3": {"Ag": 19.9, "Ga": 13.8, "Se": 26.2}}, "ground_state": {"method": "r²SCAN", "program": "our DFT code", "energy_above_hull_meV_per_atom": 0, "magnetic_order": "none"}, "run_times": {"this_property": ["Our DFT code, r²SCAN single point with Bader charges (64 atoms, 32 k-points): 1.7 min on 16 vCPUs (AMD EPYC)."]}}